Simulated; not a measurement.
{"formula": "V5RhSi2", "space_group": "P-4m2", "property": "electron–phonon coupling and superconductivity", "method": {"name": "Harmonic phonons and their coupling to the electrons by linear response in r²SCAN, without spin–orbit coupling, and then the isotropic Eliashberg equations, with an assumed μ* of 0.13, the conventional value (arXiv:cond-mat/9604124), which we take at the phonons' root mean square energy", "program": "dft", "known_error": "In our tests on 39 superconductors it gave 0.3 to 5.5 times the measured transition temperature, and typically 1.3 times, on 20 its λ was typically 1.5 times the value inferred from experiment, and a few metals that hardly superconduct, or don't, got transitions of up to 12 K."}, "notes": ["The mesh of phonons stands for a supercell 14 Å wide. The electrons' smearing of 0.4 eV, with which the phonons were calculated, can hide a weak charge-density wave. For the sums over the Fermi surface, the phonons and their coupling were interpolated onto a much denser mesh.", "In our test, V and two compounds of Ni got three to five times their measured transitions, and other crystals that are rich in V, Cr or Ni may too.", "Our own script gets the gap at 0 K, which is Δ and not 2Δ, from the isotropic transition by Mitrović's fit, the coherence length from that gap, and the penetration depth from λ and the plasma energy, as means over directions for a crystal without defects."], "structure": {"cell": {"a": 4.643, "c": 4.729}, "sites": [["V", "1a", 0, 0, 0], ["V", "4k", 0.2519, 0.5, 0.2463], ["Rh", "1d", 0, 0, 0.5], ["Si", "2g", 0, 0.5, 0.7578]], "relaxed_in": "r²SCAN", "starting_structure": "a guess, made by putting other elements into another crystal's structure, and relaxing or resizing it with learned potentials"}, "values": {"electron_phonon_coupling_lambda": 0.57, "lambda_by_the_element_that_moves": {"V": 0.4, "Rh": 0.09, "Si": 0.08}, "three_lowest_branches_share_of_lambda_percent": 17, "most_strongly_coupled_share_of_the_zone_that_gives_half_of_lambda_percent": 46, "superconducting_temperature_K": 4.0, "superconducting_temperature_at_other_mu_star_K": {"0.10": 6.1, "0.16": 2.4}, "superconducting_temperature_anisotropic_K": 4.6, "superconducting_temperature_by_mcmillans_formula_K": 4.4, "superconducting_temperature_by_allen_and_dynes_formula_K": 4.5, "superconducting_gap_meV": 0.62, "gap_spread_percent": 48, "london_penetration_depth_nm": 64, "coherence_length_nm": 71, "sommerfeld_coefficient_with_phonon_enhancement_mJ_per_K2_per_mol_of_formula_units": 20, "states_of_both_spins_at_fermi_level_per_eV_per_atom": 0.69, "plasma_energy_eV": 3.9, "root_mean_square_fermi_speed_1e6_m_per_s": 0.33, "coupling_weighted_logarithmic_mean_phonon_energy_meV": 28, "coupling_weighted_root_mean_square_phonon_energy_meV": 30, "lambda_times_mean_square_phonon_energy_meV2": 510, "phonon_energy_below_which_half_of_lambda_lies_meV": 29, "highest_phonon_energy_meV": 52}, "ground_state": {"method": "r²SCAN", "program": "dft", "energy_above_hull_meV_per_atom": 0, "magnetic_order": "none"}, "notes_on_the_results": {"notes": ["The anisotropic transition temperature is from equations that let the gap vary over the Fermi surface, and follow the density of states away from the Fermi level. At a quarter of that temperature, the middle 90% of the states at the Fermi level have gaps of 0.53 to 0.86 meV, a spread of 48% of their mean.", "With an eighth of the points on the mesh for the Fermi surface, λ comes out within 1%, and the transition within 0.1 K. The full mesh's density of states is within 3% of the converged one. The phonons' own mesh wasn't refined. The phonons were calculated directly at none of the wavevectors that would double the primitive cell, so an instability there could be missed."]}, "run_times": {"this_property": ["r²SCAN single point, 2 runs (8 atoms): 6 s (5×5×5 k-mesh) and 19 s (864 k-points) on 4 vCPUs (Intel Xeon).", "r²SCAN relaxation (8 atoms, 360 k-points, 2 steps): 14 s on 4 vCPUs (Intel Xeon).", "r²SCAN DFPT electron–phonon coupling with its ground state, Boltzmann resistivity and Eliashberg equations (8 atoms, 6×6×6 k-mesh, 3×3×3 q-mesh, 18×18×18 fine k- and q-mesh): 8.3 min on 60 vCPUs (Intel Xeon).", "Together these used 8.3 vCPU-hours."]}}